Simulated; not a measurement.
{"formula": "NiGeP3", "space_group": "Cc", "property": "band gap", "method": {"name": "HSE06, without phonons or spin–orbit coupling", "program": "dft", "known_error": "In our tests HSE06 closed several narrow gaps, of up to 0.3 eV, and an optical one of 0.75 eV. A zero can also be false where the real crystal has a lower symmetry."}, "values": {"band_gap_eV": 0.0}, "structure": {"cell": {"a": 5.28, "b": 10.638, "c": 6.133, "beta": 111.85}, "sites": [["Ni", "4a", 0, 0.0915, 0], ["Ge", "4a", 0.2243, 0.4352, 0.0814], ["P", "4a", 0.2156, 0.2622, 0.5476], ["P", "4a", 0.2358, 0.0702, 0.4056], ["P", "4a", 0.2644, 0.2325, 0.9191]], "relaxed_in": "r²SCAN", "starting_structure": "a calculated one from the Alexandria database"}, "ground_state": {"method": "r²SCAN", "program": "dft", "energy_above_hull_meV_per_atom": 56, "band_gap_eV": 0.0, "magnetic_order": "none"}, "run_times": {"this_property": ["HSE06 single point with band energies (10 atoms, 5×5×5 k-mesh, bands at 6 k-points): 29 s on 16 vCPUs (AMD EPYC)."]}}